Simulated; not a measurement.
{"formula": "TlPb2NpBr8", "space_group": "P2/m", "property": "Bader charges", "method": {"name": "r²SCAN+U (U = 1 eV on Np), with Bader's analysis of the density", "program": "our DFT code", "known_error": "In our tests on over 100 crystals, our DFT code's and VASP's mean charges of an element differed by 0.01 e in the median, and by about 0.3 e at most, in perchlorates, where our DFT code's match a calculation with all the electrons."}, "notes": ["Sites are numbered by element in the order of the structure's list, and are given only where an element's atoms differ by 0.05 e or more.", "A Bader charge is not an oxidation state: in a salt it's usually smaller, and in an alloy it also counts how the atoms share the space.", "Our own script averages the atoms' charges, and gives any maximum of the density on a bond between two like atoms of a non-metal or metalloid to those atoms.", "The values leave out spin–orbit coupling.", "The remaining notes are on the crystal's structure and ground state.", "The ground state's moments on neptunium are the spins alone, without the orbital moments that spin–orbit coupling brings. The real moments on neptunium, and their order, may be quite different, or they may vanish.", "With spin–orbit coupling a gap in r²SCAN+U is usually too narrow, so it needn't be nearer the real one than the gap without.", "r²SCAN+U can choose the wrong magnetic order, or give one to a crystal that really has none."], "caution": "The crystal's structure or ground state is in some doubt; see the notes after the results.", "values": {"mean_charges_e": {"Tl": 0.71, "Pb": 1.24, "Np": 2.01, "Br": -0.65}, "charges_of_unlike_sites_e": {"Br1": -0.61, "Br2": -0.67, "Br3": -0.66}, "mean_basin_volumes_Å3": {"Tl": 32.9, "Pb": 26.5, "Np": 22.4, "Br": 42.1}}, "structure": {"cell": {"a": 6.961, "b": 9.212, "c": 7.178, "beta": 90.69}, "sites": [["Tl", "1a", 0, 0, 0], ["Pb", "2l", 0.5, 0.2461, 0.5], ["Np", "1b", 0, 0.5, 0], ["Br", "2m", 0.264, 0, 0.6287], ["Br", "2n", 0.2416, 0.5, 0.6666], ["Br", "4o", 0.2521, 0.2767, 0.1497]], "relaxed_in": "r²SCAN+U (U = 1 eV on Np)", "starting_structure": "a calculated one from the Alexandria database"}, "ground_state": {"method": "r²SCAN+U", "program": "our DFT code", "energy_above_hull_meV_per_atom": 47, "magnetic_order": "ferromagnetic", "kind_of_order_is_decided_in_this_method": false}, "notes_on_the_results": {"notes": ["The basins leave out 3% of the cell, where the density is under 0.001 electrons per bohr³.", "The remaining notes are on the crystal's structure and ground state.", "The magnetic order is undecided, since the lowest states are too close to rank with confidence."]}, "run_times": {"this_property": ["Our DFT code, r²SCAN+U single point with Bader charges (12 atoms, 96 k-points, spin-polarised): 1.9 min on 16 vCPUs (Intel Xeon)."]}}